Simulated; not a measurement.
{"formula": "CdIn2O4", "space_group": "Fd-3m", "property": "relaxed structure and ground state", "method": {"name": "revPBE", "program": "dft", "in_general": "The crystal is relaxed with density functional theory in a plane-wave PAW code, using revPBE, a GGA functional, with spin. DFT starts from a learned potential's guess (PET-MAD or PET-OMat) where that lies near the starting structure, and from the starting structure too where the guess goes far. A few collinear magnetic orders are tried wherever a moment survives, and the relaxation keeps the starting symmetry unless such an order lowers it. All this is at 0 K, for perfectly ordered crystals, without zero-point energy, spin–orbit coupling, a Hubbard U or long-range dispersion forces.", "caveats": ["It is calculated as a normal spinel, with all the Cd on the tetrahedral sites. Real samples can be partly inverted."]}, "structure": {"origin_choice": 2, "cell": {"a": 9.383}, "sites": [["Cd", "8a", 0.125, 0.125, 0.125], ["In", "16d", 0.5, 0.5, 0.5], ["O", "32e", 0.2632, 0.2632, 0.2632]], "relaxed_in": "revPBE", "starting_structure": "a measured one from the Crystallography Open Database", "before_relaxation": {"space_group": "Fd-3m", "origin_choice": 2, "cell": {"a": 9.166}, "sites": [["Cd", "8a", 0.125, 0.125, 0.125], ["In", "16d", 0.5, 0.5, 0.5], ["O", "32e", 0.26, 0.26, 0.26]]}}, "values": {"volume_Å3_per_atom": 14.75, "density_g_per_cm3": 6.53, "formation_energy_eV_per_atom": -1.307, "band_gap_eV": 0.92, "least_direct_gap_eV": 0.99, "magnetic_order": "none"}, "measured": ["Measured at an unlisted temperature: a = 9.166 Å (Zeitschrift für Kristallographie 140, 410, 1974; COD 8104161). The relaxed volume is 7.3% larger. In the measured cell, the relaxed fractional coordinates put every atom within 0.06 Å of its measured place."], "notes_on_the_results": {"notes": ["Relaxed CdIn₂O₄: space group Fd-3m, 14 atoms in the primitive cell, 14.75 Å³ per atom, 6.53 g/cm³", "Neighbours: Cd has 4 O at 2.25 Å [CdO₄ tetrahedron]. In has 6 O at 2.23 Å [InO₆ octahedron, angles 83 to 97°]. O has 3 In at 2.23 Å and 1 Cd at 2.25 Å. The shortest In–In distance is 3.32 Å and Cd–In 3.89 Å.", "Formation energy: −1.307 eV per atom, from hcp Cd (space group P6_3/mmc), tetragonal In (space group I4/mmm) and O₂ molecules.", "Magnetism: no moments survive from a start with parallel spins.", "Band gap (revPBE): 0.92 eV, indirect, from L to Γ. The least direct gap is 0.99 eV, at Γ."]}, "run_times": {"this_calculation": ["revPBE single point, 2 runs (14 atoms): 5 s (6×6×6 k-mesh) and 10 s (4×4×4 k-mesh, spin-polarised) on 4 vCPUs.", "revPBE relaxation, 2 runs (14 atoms): 8 s (5×5×5 k-mesh, 2 steps) and 12 s (4×4×4 k-mesh, 5 steps) on 4 vCPUs (Intel Xeon).", "revPBE single point with band energies, 2 runs (14 atoms, 5×5×5 k-mesh): 5 s (bands at 30 k-points) and 8 s (bands at 16 k-points) on 4 vCPUs.", "Together these used 3.2 vCPU-minutes."]}}